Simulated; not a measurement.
{"formula": "Ba5Ta4O15", "space_group": "P-3m1", "property": "point defect", "of": {"defect": "Cl on O's site", "site": ["O", "6i", 0.1633, 0.8367, 0.3859]}, "method": {"name": "HSE06 supercell at one k-point, with the atoms held where r²SCAN left them after a search in PBEsol, and corrected for its size", "program": "VASP 6.6.1, with our DFT code for the band gap and the permittivities, and pydefect 0.10.1 for the correction", "known_error": "Twenty donors' levels were 0.13 eV from measured ones on average, but the eight deeper than 0.1 eV were 0.3 off and the worst 1.2."}, "notes": ["Charges from +1 to −1 were calculated, in a supercell of 72 atoms whose images lie 10.0 Å apart. There, at one mean-value k-point, away from Γ, VASP relaxed nine defect structures with PBEsol, and then, with r²SCAN, the best at each charge that the defect held. A relaxation stops, often at its first step in the second functional, once it is predicted to gain under 4 meV more in the first or 8 meV in the second, and that gain is counted. One that runs out of steps may have up to 50 meV left. The size correction (after Kumagai and Oba) uses a static permittivity of 19 to 49 by axis. Of three sites it is on the one that is lowest at a charge of +1, by 1.04 and 1.28 eV in PBEsol. Its other charges were started only there, and on another site its levels may differ.", "Only the nearest neighbours are listed, so longer bonds may be left out.", "In such a compound of Ta, HSE06's gap may be too wide as well as too narrow, and the levels' depths err with it.", "The remaining notes are on the crystal's structure and ground state.", "In a wide-gap oxide of Ti, V, Nb, Ta, Mo or W, the gap in r²SCAN is typically 0 to 15% below the measured edge of absorption, by our tests.", "With spin–orbit coupling a gap in r²SCAN is usually too narrow, so it needn't be nearer the real one than the gap without."], "caution": "Some of these results are doubtful; see the notes after them.", "values": {"host_band_gap_eV": 4.53, "stable_charges": [1, 0], "further_charges_may_be_stable": true, "transition_levels": [{"charges": "+1/0", "above_valence_band_eV": null, "below_conduction_band_eV": null}]}, "structure": {"cell": {"a": 5.8, "c": 11.85}, "sites": [["Ba", "1a", 0, 0, 0], ["Ba", "2d", "1/3", "2/3", 0.2114], ["Ba", "2d", "1/3", "2/3", 0.5681], ["Ta", "2c", 0, 0, 0.3137], ["Ta", "2d", "1/3", "2/3", 0.8962], ["O", "3e", 0.5, 0, 0], ["O", "6i", 0.1633, 0.8367, 0.3859], ["O", "6i", 0.1689, 0.8311, 0.8093]], "relaxed_in": "r²SCAN", "starting_structure": "a measured one from the Crystallography Open Database"}, "ground_state": {"method": "r²SCAN", "program": "our DFT code", "energy_above_hull_meV_per_atom": 0, "magnetic_order": "none"}, "notes_on_the_results": {"notes": ["VASP then ran HSE06 on two of the defect's structures and on the perfect cell, with the atoms held. Those are the states that were stable in r²SCAN or might become so, and the hybrid hasn't tested any other charge. The valence-band top is the perfect cell's highest level, moved by r²SCAN's step from its k-point to the true top, and the gap of 4.5 eV is HSE06's by our DFT code. These values leave out spin–orbit coupling, which narrows the ground state's gap by 0.11 eV.", "As the Fermi level rises through the gap, the defect's charge goes from +1 to 0. (+1/0) isn't settled: at a charge of 0, the study in r²SCAN, with self-interaction taken out, traps its electron, and the hybrid binds it less than that study does, and by under 0.6 eV if at all, on a structure from that study. It isn't known whether the defect can turn negative.", "Counting from the valence-band top, the study from r²SCAN's energies, in the same gap, has (+1/0) at 4.14 eV. That study's energy at a charge of 0 isn't plain r²SCAN's, whose self-interaction tends to spread a carrier. The trapped electron's energy is taken from its orbital, as calculated in the same structure without that carrier. Not all of that study's levels are settled.", "At a charge of +1, it has 1 Ta at 2.37 Å and 4 Ba at 2.88 to 3.05 Å, where O had 1 Ta at 1.85 Å and 4 Ba at 2.68 to 2.95 Å, and lies 0.3 Å off the site.", "With self-interaction taken out, the study in r²SCAN traps an electron 0.39 eV from the conduction-band bottom, at a charge of 0. Methods can differ by half an eV or more on such a carrier, even on one structure.", "At a charge of −1 the extra electrons spread widely from each of the search's usual starting structures that settled in PBEsol, whose conduction band lies too low. So three distorted starting structures were relaxed again at a k-point where that band lies 0.18 eV higher. None gave a settled structure with those electrons localised in the gap. A DX centre isn't ruled out.", "These further numbers aren't settled. A state at a charge of 0 isn't counted, since a carrier is bound less than in r²SCAN with its self-interaction taken out. If it is counted, then by HSE06's own states, at +1 and 0, (+1/0) lies 0.16 eV below the conduction-band bottom. The energy of so spread an electron depends on the cell. At its one k-point, the perfect crystal's lowest empty level lies 0.07 eV above the conduction-band bottom, and the electron gains up to 0.13 eV by exchange with itself.", "No starting structure put a second electron into the first one's distortion, so a state with two may lie lower than any here, which would deepen its level or add one."]}, "run_times": {"this_property": ["Our DFT code, HSE06 single point with band energies (24 atoms, 36 k-points, bands at 1 k-point): 71 s on 16 vCPUs (AMD EPYC).", "Our DFT code, r²SCAN single point with band energies (24 atoms, 75 k-points, bands at 4 k-points): 15 s on 4 vCPUs (AMD EPYC).", "Our DFT code, r²SCAN DFPT Γ-point phonons, permittivity and Born charges with their ground state (24 atoms, 36 k-points, further k-points of its own for the field's response): 56 s on 16 vCPUs (AMD EPYC).", "pydefect, finite-size charge corrections, 12 runs: 2 to 4 s each on 4 vCPUs, summing to 34 s.", "Its runs, timed or not, include those on the perfect crystal, and the semilocal search for the defect's structures."]}}